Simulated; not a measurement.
{"formula": "NiB", "space_group": "Cmcm", "property": "Seebeck coefficient against doping and temperature", "of": {"carriers": "holes"}, "method": {"name": "Boltzmann equation at a constant relaxation time, on HSE06's bands with spin–orbit coupling, as our own script fitted them to its levels and r²SCAN's", "program": "The DFT code and BoltzTraP2 26.3.1", "known_error": "In our tests on five undoped semimetals at 300 K, it had the wrong sign in two, and missed the measured coefficients by 8 to 79 μV/K, while it gave another, Fe₂VAl, a false gap of about 1 eV. In later tests with the DFT code on ScAs and WSi₂, whose bands overlap by over 1 eV, it had the right signs, and missed their small coefficients by up to 7 μV/K. Our only test on a doped crystal whose bands overlap by over 0.1 eV in r²SCAN was Cu₃SbSe₄, which is really a semiconductor, and there it missed measured coefficients by up to 370 μV/K."}, "notes": ["Each mass is that of one parabolic band with as many holes and the same conductivity or Seebeck coefficient. Those are of the holes alone, and count the undoped crystal's own among them.", "The values without an axis are for grains of all orientations side by side.", "While one sign of carrier conducts, the coefficient depends on how the relaxation time changes with energy, and not on its length. The second set of values has scattering in proportion to the density of states, which in doped crystals missed measurements by more, nearly always falling short, and sometimes had the wrong sign. Among undoped semimetals it had the measured sign in CoSi, NbP, NbAs, TaAs and ScAs, but on r²SCAN's bands not in Fe₂VAl.", "Doping only moves the Fermi level in the static crystal's bands, which is crude at 10²¹ per cm³. Phonon drag and polarons are left out, and whether the crystal can be so doped or so heated isn't calculated."], "caution": "Some of these results are doubtful; see the notes after them.", "values": {"seebeck_coefficient_microvolt_per_K": null}, "structure": {"cell": {"a": 2.917, "b": 7.308, "c": 2.964}, "sites": [["Ni", "4c", 0, 0.1467, 0.25], ["B", "4c", 0, 0.432, 0.25]], "relaxed_in": "r²SCAN", "starting_structure": "a measured one from the Crystallography Open Database"}, "ground_state": {"method": "r²SCAN", "program": "dft", "energy_above_hull_meV_per_atom": 2, "magnetic_order": "none"}, "notes_on_the_results": {"notes": ["The interpolation puts a band edge 71 meV beyond every calculated level, which is more than our check allows. So the figures are only a guide, and aren't counted as this crystal's values.", "The bands are r²SCAN's, corrected by a fit to HSE06's own levels at 123 k-points. Near the edges the fit misses a point that is left out of it by about 19 meV, on average.", "The bands have an overlap of 3.08 eV, against an overlap of 2.04 eV in r²SCAN with spin–orbit coupling. A narrow gap or an overlap can change much with the method, and these results with it.", "Within 0.3 eV of their top, the valence bands have maxima at a point near k = (0.29, 0, 0.5) (2 valleys). Here k is in the reciprocal axes of the conventional cell. Valleys with a barrier of under 15 meV between them count as one.", "BoltzTraP2 interpolated the bands from 743 k-points that symmetry leaves distinct, and misses further points in and around the overlap by about 11 meV.", "If the real crystal has a gap, even HSE06 may leave it too narrow or closed, since the structure was relaxed without one, which can move the bonds that set it.", "The undoped crystal's own electrons and holes change the coefficient by 10 μV/K or more up to 10²¹ per cm³ at 300 K, up to 10²¹ at 600 K and up to 10²¹ at 900 K, and the second set's often at heavier doping and lower temperature too. Those values hang on the overlap, and on giving electrons and holes the same relaxation time.", "The undoped values hang on the overlap, and the coefficient above all on the assumption that electrons and holes have the same relaxation time.", "The highest power factor is sought among the dopings of 10¹⁷ to 10²¹ per cm³ that give the coefficient the carriers' own sign, and leave the Fermi level within 0.5 eV of the overlap. At 300, 600 and 900 K it is still rising at one of those limits. At 300, 600 and 900 K its coefficient is under 100 μV/K in size, so the carriers' own conduction of heat would leave a poor thermoelectric."]}, "run_times": {"this_property": ["r²SCAN+SOC single point with band energies, 7 runs (4 atoms, 1,512 k-points): from 7 s (bands at 216 k-points) to 10 s (bands at 269 k-points) on 16 vCPUs (AMD EPYC), summing to 55 s.", "Gaussian-process model of a hybrid's correction to the bands, 4 runs: 1 s each on 4 vCPUs (Intel Xeon), summing to 4 s.", "HSE06+SOC single point with band energies, 3 runs (4 atoms, 7×7×7 k-mesh, light settings): from 3.8 min (bands at 18 k-points) to 5.6 min (bands at 23 k-points) on 16 vCPUs (AMD EPYC), summing to 14 min.", "BoltzTraP2, band interpolation and Boltzmann transport (4 atoms, 9 bands, 743 irreducible k-points): 29 s on 4 vCPUs (Intel Xeon).", "BoltzTraP2, band interpolation and search for valleys (4 atoms, 9 bands, 743 irreducible k-points): 15 s on 4 vCPUs (Intel Xeon).", "Together these used 3.9 vCPU-hours."]}}